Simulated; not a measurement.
{"step": "Cu(CH3)* → Cu* + CH3*", "face": "η₂-CuAl(001)", "about": "Part of a network of reactions for the thermal atomic layer deposition of CuAl on itself. The slab was cut from the crystal at rev-vdW-DF2's lattice (a = 12.064, b = 4.085, c = 6.914 Å), and is 11.3 Å thick, with its lowest 70% of atoms held and Al and Cu outermost. That cell is monoclinic, with β = 124.9°. In rev-vdW-DF2 it had the lowest surface energy of 43 endings of 6 low-index faces that aren't polar, each in its smallest cell, at chemical potentials midway between those of the film's equilibria with its two neighbouring solids. In rev-vdW-DF2's tests of this slab with Cl, CO and an adatom, a finer k-mesh than the energies' moved an energy of adsorption by up to 0.02 eV (1.6%), a wider cell (where the site was the same) by 0.01 eV (1.1%), and more held layers by 0.05 eV (3.6%), where the percentages are of those energies' mean size. The film is taken to be this form of the crystal, though it may grow in another, or be amorphous.", "method": "Plane-wave PAW DFT in our DFT code. rev-vdW-DF2 made the structures and vibrations, from starts that learned potentials proposed, and r²SCAN+rVV10, optB88-vdW and RPBE are single points on those structures. optB88-vdW is close kin to rev-vdW-DF2, so their agreement shows little, and RPBE has no dispersion, so it binds large fragments too weakly. A star marks what is adsorbed. Each fragment is alone in its cell on a clean face, where a film that grows is crowded and rough. Energies are electronic, with no zero-point energy unless they say so. The slab is Al60Cu55, with its lowest 80 atoms held, in a cell of 1.23 nm² by 27.5 Å, with a dipole correction. Its k-mesh is 2×2 shifted for structures and 3×3 shifted for energies, which are extrapolated from a Gaussian smearing of 0.2 eV. Each energy had a search for lower electronic states. rev-vdW-DF2's also tested for a magnet, and the other methods have spin only where it found one. Wavenumbers are with the slab held still, so by the reduced mass the stretch of a bond to one of its atoms is too low, by up to about half where that atom is much the lighter. Reactants and products are each at their lowest found, and apart, from runs that aren't among those timed here. Atoms count as bonded within 1.22 times the sum of their covalent radii plus 0.1 Å, and hollows of different stacking aren't told apart.", "search": "The learned potential PET-MAD began 18 scans and 40 guesses with the bonds half made, and refined the lowest, which it also tried at 24 other places. Another learned potential climbed from 32 copies of the lowest tops. DFT tried 3 of the lowest paths, and a lower one may exist. Moves between sites and conformers are taken to be faster than the step. One calculator jumped between all these structures, which is the likely cause of any warning on its trajectory's energy.", "known_errors": ["Against 15 barriers of small molecules on Ru, Rh, Ir and NiAl, derived from measurements (three are those of functionals that match molecular beams, one of them RPBE), the mean absolute error was 0.41 eV (46% of the mean size) in rev-vdW-DF2, 0.50 (55%) in r²SCAN+rVV10, 0.35 (39%) in optB88-vdW and 0.16 (18%) in RPBE. On average rev-vdW-DF2 put the 7 from the gas 0.56 eV (77%) too low, the 5 splittings on the surface 0.29 eV (31%) too low and the 3 recombinations 0.28 eV (22%) too high. In rev-vdW-DF2, 29 differences between them of over 0.2 eV (0.87 on average) were 58% off, and 86% had the right sign. So rev-vdW-DF2 missed our pass mark (0.2 eV and 25%, with differences under 50% off and 85% right in sign). RPBE met it. Trends between faces are barely tested. No measured case had a halogen, a precursor or a large ligand, or was on Mo or a silicide.", "In all 26 whole reactions that were checked against tabulated enthalpies (of metal halides, carbonyls and RuO₄), all four methods put the way from the gaseous precursor to the film too far uphill, by a mean 1.6 to 1.9 eV a molecule (47% to 57% of the mean size). Their spread doesn't show this error, and how it's shared among the steps is unknown.", "A random 162 steps were searched again on PET-MAD alone, about three times as hard and from another seed. In rev-vdW-DF2 its top was over 0.1 eV lower (about 14% of a typical barrier) in 24, and that much higher in 11. Only 10 of the lower ones were converged saddles that lead to the products, and those were at most 0.5 eV lower.", "As a test of the program alone, VASP made r²SCAN+rVV10 single points on the same structures for 1099 steps of smaller fragments without spin. Its barriers differed from our DFT code's by a mean 0.004 eV (0.6% of their mean size), and by at most 0.03."], "outcome": "The top is a saddle that was converged on DFT's forces, with a negative curvature along its mode. DFT relaxations from its two sides gave the structures before and after it. Those could stop at 0.05 eV/Å, so either may be a shelf and no true minimum.", "top_above_the_reactants_eV": {"rev-vdW-DF2": 0.64, "r²SCAN+rVV10": 0.79, "optB88-vdW": 0.58, "RPBE": 0.6, "range": "0.21 eV, 32% of their mean size (0.21 eV without RPBE)"}, "reaction_energy_eV": {"rev-vdW-DF2": 0.09, "r²SCAN+rVV10": 0.32, "optB88-vdW": 0.0, "RPBE": 0.03, "range": "0.32 eV, 291% of their mean size (0.32 eV without RPBE)", "signs": "too near zero to tell"}, "rates": {"about": "By transition-state theory, at kT/h over the highest in free energy of the top and the two sides, with no tunnelling, diffusion or count of equivalent paths. Where two fragments meet, a constant is per site, and is to be multiplied by both coverages. The adsorbate's atoms vibrate harmonically on a rigid slab, with imaginary modes and those under 50 cm⁻¹ raised to that, which understates the entropy of what is loosely bound.", "°C": [200, 300, 400], "forward": {"rev-vdW-DF2_zero_point_change_to_the_top_eV": -0.01, "rev-vdW-DF2_prefactor_over_the_top_at_300_°C_per_s": "1.3e+13", "log10_rate_constant_per_s": {"rev-vdW-DF2": [6.4, 7.6, 8.4], "r²SCAN+rVV10": [4.8, 6.3, 7.3], "optB88-vdW": [7.0, 8.1, 8.8], "RPBE": [6.8, 7.9, 8.7], "range": [2.2, 1.8, 1.5], "range_without_RPBE": [2.2, 1.8, 1.5]}}, "backward": {"rev-vdW-DF2_zero_point_change_to_the_top_eV": -0.02, "rev-vdW-DF2_prefactor_over_the_top_at_300_°C_per_s": "4.1e+12", "log10_rate_constant_per_s": {"rev-vdW-DF2": [6.9, 7.9, 8.7], "r²SCAN+rVV10": [7.8, 8.6, 9.2], "optB88-vdW": [6.6, 7.7, 8.4], "RPBE": [6.8, 7.8, 8.5], "range": [1.2, 0.9, 0.8], "range_without_RPBE": [1.2, 0.9, 0.8]}}}, "in_rev-vdW-DF2": {"apart": {"Cu(CH3)*": "Cu to 3 Al and 2 Cu; C to 1 Al", "Cu*": "Cu to 3 Al and 2 Cu", "CH3*": "C to 1 Al"}, "along_the_path": {"before": {"eV_against_the_top_on_the_structures_mesh": -0.45, "parting_Cu1–C2_Å": 2.21, "bonded": "Cu to 3 Al and 2 Cu; C to 1 Al"}, "top": {"eV_against_the_top_on_the_structures_mesh": 0.0, "parting_Cu1–C2_Å": 3.36, "bonded": "Cu to 2 Al and 2 Cu; C to 1 Al"}, "after": {"eV_against_the_top_on_the_structures_mesh": -0.48, "parting_Cu1–C2_Å": 4.52, "bonded": "Cu to 3 Al and 2 Cu; C to 1 Al"}}, "at_the_top": {"bonds_to_the_slab_Å": {"Cu1–Al(s)": [2.35, 2.4], "Cu1–Cu(s)": [2.55, 2.7], "C2–Al(s)": [1.99]}, "own_bonds_Å": {"C2–H3": 1.1, "C2–H4": 1.1, "C2–H5": 1.1}, "bader_charge_e": -1.27, "bader_charges_e": {"Cu1": -0.55, "C2": -0.68, "H3": -0.01, "H4": -0.03, "H5": -0.0}, "work_function_eV": {"clean": 4.09, "with_it": 4.23}, "d_band_centre_of_the_bonded_atoms_when_clean_eV": -3.82, "largest_move_of_a_slab_atom_Å": 0.39, "wavenumbers_cm-1": "52i 58 101 109 133 159 467 599 625 1149 1370 1381 2888 2964 2996", "structure_Å": "Cu1 0.00 0.00 1.07; C2 2.18 -2.27 2.26; H3 3.26 -2.13 2.43; H4 1.67 -1.33 2.55; H5 1.82 -3.07 2.93; Cu(s) -0.57 1.27 -1.24; Cu(s) 0.40 -1.18 -1.15; Al(s) 1.72 1.04 -0.24; Al(s) -1.91 -0.87 0.01; Al(s) 1.81 -2.77 0.36"}}, "run_times": ["a search for a fragment's poses with the learned potential PET-MAD (120 atoms): 251 s on 16 vCPUs (Intel Xeon).", "a search for a step's saddles with the learned potential PET-MAD (120 atoms): 1,837 s on 16 vCPUs (AMD EPYC).", "rev-vdW-DF2 search for a saddle and its ends in our DFT code, with the learned potential PET-MAD choosing the steps, 2 runs (120 atoms): 641 to 1,022 s each on 16 vCPUs (AMD EPYC, Intel Xeon).", "rev-vdW-DF2 relaxation of a slab in our DFT code (115 atoms): 109 s on 16 vCPUs (Intel Xeon).", "rev-vdW-DF2 single point on a slab in our DFT code, with a search for lower electronic states, 3 runs (115 to 120 atoms): 61 to 1,112 s each on 16 vCPUs (Intel Xeon).", "r²SCAN+rVV10 single point on a slab in our DFT code, with a search for lower electronic states, 2 runs (115 to 120 atoms): 171 to 715 s each on 16 vCPUs (AMD EPYC, Intel Xeon).", "optB88-vdW single point on a slab in our DFT code, with a search for lower electronic states, 2 runs (115 to 120 atoms): 125 to 266 s each on 16 vCPUs (Intel Xeon).", "RPBE single point on a slab in our DFT code, with a search for lower electronic states, 2 runs (115 to 120 atoms): 43 to 61 s each on 16 vCPUs (AMD EPYC).", "searches for saddles and their ends with a learned potential, and not DFT (120 atoms): 16 s on one shared H100.", "rev-vdW-DF2 force constants of an adsorbate by finite differences in our DFT code (120 atoms): 626 s on 16 vCPUs (AMD EPYC)."]}